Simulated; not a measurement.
{"material": "monolayer ZrSe₃ on Mg(0001)", "family": "contacts to monolayer semiconductors", "design": {"channel": "ZrSe3", "contact": "Mg", "face": null}, "system": "monolayer ZrSe₃ on Mg(0001)", "channel": "ZrSe₃", "contact": "Mg", "contact_structure": "hcp", "contact_face": "(0001)", "method": "One unstrained sheet on a slab of the contact, relaxed in r²SCAN+rVV10 by our DFT code, with 0.1 eV of Gaussian smearing, from a structure that the learned potential PET-MAD had chosen and relaxed. The free sheet's HSE06 band edges, with spin–orbit shifts from r²SCAN in VASP, are placed by the electrostatic potential at the sheet's innermost atoms. The values are the cells' weighted mean.", "check_against_measurements": {"summary": "Against published spectra of 18 monolayers on clean conductors (such as those of Bruix et al.), hole barriers were 0.20 eV off (root mean square, and 0.64 at worst), and the change from one channel to another 0.13 eV off, while three monolayer transistors' electron barriers (Xing et al. and Liu et al.) were 0.16 to 0.63 eV under the calculated ones. The change from one contact to another is much less sure: in those spectra it was 0.23 eV off, no better than predicting no change (0.20), and in devices, mostly of thicker flakes that were calculated as one sheet, it was 0.34 eV off against 0.42, a gain that rests on one laboratory's series, with only 5 of 14 large calculated changes measured at half their size or more. One more measured contact gave no result, as its relaxation didn't settle. A later comparison, with one spectrum each of MoSSe, WSSe, PtTe₂, phosphorene, arsenene and PbI₂ (such as that of Sakano et al.), was worse: their hole barriers were 0.38 eV off (0.73 for phosphorene), and a change of channel 0.41 eV, against 0.73 for predicting none. Beyond those, only the dichalcogenides of Mo and W, PtSe₂, InSe and GaSe were compared. The other properties, the metallic compounds and most of the other contacts weren't.", "properties": {"electron barrier": {"bar": "missed, with an error of 0.23 eV in a change of contact in spectra, against 0.20 for predicting no change, though it met the bar in devices and, over all the spectra, for a change of channel", "least_change_taken_as_resolved": "0.45 eV"}, "hole barrier": {"bar": "missed, with an error of 0.23 eV in a change of contact in spectra, against 0.20 for predicting no change, though it met the bar in devices and, over all the spectra, for a change of channel", "least_change_taken_as_resolved": "0.45 eV"}}, "failed": {"a barrier's change between two contacts, against spectra": "an error in a change of 0.23 eV, against a bar of 0.40 and 0.20 for predicting no change, though it beat that against devices"}}, "limits": "This is an ideal, clean and static contact to an undoped sheet, unlike a metal that is evaporated straight onto one. The free sheet's edges are moved rigidly, which leaves out the contact's screening of the gap and the mixing of their states. Barriers read from transistors can be far lower. Only pure Fe, Co and Ni have spin, and no charge density wave is looked for, though a contact's free top layer can relax into one. The sheet can shift one thin slab's work function by up to about 0.3 eV.", "caution": "Some of these results are doubtful; see the notes after them.", "definitions": "The electron barrier is the sheet's conduction edge less the Fermi level, and the hole barrier the Fermi level less its valence edge. The spacing is between the two facing planes of atoms. The work of separation parts the two without letting either relax.", "free_sheet": {"structure": "ZrSe₃ type", "lattice_A": [3.761, 5.448], "ionisation_energy_eV": 5.752, "electron_affinity_eV": 4.528}, "values": {"electron_barrier_eV": 0.148, "hole_barrier_eV": 1.076, "work_function_of_slab_underside_eV": 3.856, "vacuum_level_change_on_adding_sheet_eV": 1.031, "rigid_work_of_separation_J_per_m2": 1.283, "spacing_between_outer_planes_A": 2.513}, "cells": [{"contact_thickness": "4 planes", "contact_strains": [-0.0088, -0.0124], "area_A2": 102.46, "weight": 0.5, "values": {"electron_barrier_eV": 0.144, "hole_barrier_eV": 1.08, "work_function_of_slab_underside_eV": 3.842, "vacuum_level_change_on_adding_sheet_eV": 1.03, "rigid_work_of_separation_J_per_m2": 1.3, "spacing_between_outer_planes_A": 2.51}, "largest_force_eV_per_A": 0.013, "structure_from_learned_potential": {"cell_A": [[0.0, 5.448, 0.0], [-18.805, 0.0, 0.0], [0.0, 0.0, 30.509]], "symbols": ["Zr", "Zr", "Se", "Se", "Se", "Se", "Se", "Se", "Zr", "Zr", "Se", "Se", "Se", "Se", "Se", "Se", "Zr", "Zr", "Se", "Se", "Se", "Se", "Se", "Se", "Zr", "Zr", "Se", "Se", "Se", "Se", "Se", "Se", "Zr", "Zr", "Se", "Se", "Se", "Se", "Se", "Se", "Mg", "Mg", "Mg", "Mg", "Mg", "Mg", "Mg", "Mg", "Mg", "Mg", "Mg", "Mg", "Mg", "Mg", "Mg", "Mg", "Mg", "Mg", "Mg", "Mg", "Mg", "Mg", "Mg", "Mg", "Mg", "Mg", "Mg", "Mg", "Mg", "Mg", "Mg", "Mg", "Mg", "Mg", "Mg", "Mg", "Mg", "Mg", "Mg", "Mg", "Mg", "Mg", "Mg", "Mg", "Mg", "Mg", "Mg", "Mg"], "positions_A": [[-32.631, 3.877, 21.88], [-30.748, 6.608, 18.866], [-32.645, 5.208, 17.236], [-30.75, 5.05, 23.506], [-32.631, 7.947, 17.327], [-30.748, 8.134, 23.481], [-32.628, 6.6, 20.83], [-30.752, 9.335, 19.89], [-28.869, 3.882, 21.877], [-26.994, 6.632, 18.867], [-28.876, 5.25, 17.309], [-26.99, 5.059, 23.502], [-28.862, 7.988, 17.282], [-26.988, 8.144, 23.484], [-28.869, 6.612, 20.831], [-26.988, 9.343, 19.89], [-25.108, 3.886, 21.878], [-23.224, 6.635, 18.867], [-25.108, 5.28, 17.333], [-23.228, 5.061, 23.501], [-25.107, 8.019, 17.22], [-23.229, 8.146, 23.484], [-25.108, 6.622, 20.826], [-23.23, 9.345, 19.89], [-21.348, 3.884, 21.876], [-19.468, 6.612, 18.865], [-21.341, 5.255, 17.314], [-19.467, 5.053, 23.505], [-21.357, 7.994, 17.272], [-19.47, 8.137, 23.481], [-21.346, 6.616, 20.83], [-19.465, 9.338, 19.889], [-17.586, 3.878, 21.879], [-15.706, 6.596, 18.871], [-17.57, 5.213, 17.242], [-15.706, 5.047, 23.509], [-17.585, 7.952, 17.325], [-15.707, 8.131, 23.481], [-17.587, 6.603, 20.83], [-15.705, 9.332, 19.892], [-1.548, 2.686, 14.762], [-0.015, -0.045, 14.813], [-4.685, 2.698, 14.881], [-3.144, -0.021, 14.738], [-7.848, 2.698, 14.866], [-6.264, -0.011, 14.714], [-10.987, 2.684, 14.756], [-9.388, -0.025, 14.744], [-14.115, 2.675, 14.711], [-12.521, -0.049, 14.822], [-17.224, 2.674, 14.712], [-15.673, -0.066, 14.96], [-1.567, 0.908, 12.24], [-18.805, 3.632, 12.24], [-4.701, 0.908, 12.24], [-3.134, 3.632, 12.24], [-7.836, 0.908, 12.24], [-6.268, 3.632, 12.24], [-10.97, 0.908, 12.24], [-9.403, 3.632, 12.24], [-14.104, 0.908, 12.24], [-12.537, 3.632, 12.24], [-17.238, 0.908, 12.24], [-15.671, 3.632, 12.24], [-1.567, 2.724, 9.63], [0.0, 0.0, 9.63], [-4.701, 2.724, 9.63], [-3.134, 0.0, 9.63], [-7.836, 2.724, 9.63], [-6.268, 0.0, 9.63], [-10.97, 2.724, 9.63], [-9.403, 0.0, 9.63], [-14.104, 2.724, 9.63], [-12.537, 0.0, 9.63], [-17.238, 2.724, 9.63], [-15.671, 0.0, 9.63], [-1.567, 0.908, 7.0], [-18.805, 3.632, 7.0], [-4.701, 0.908, 7.0], [-3.134, 3.632, 7.0], [-7.836, 0.908, 7.0], [-6.268, 3.632, 7.0], [-10.97, 0.908, 7.0], [-9.403, 3.632, 7.0], [-14.104, 0.908, 7.0], [-12.537, 3.632, 7.0], [-17.238, 0.908, 7.0], [-15.671, 3.632, 7.0]]}, "structure_after_dft": {"cell_A": [[0.0, 5.448, 0.0], [-18.805, 0.0, 0.0], [0.0, 0.0, 30.509]], "symbols": ["Zr", "Zr", "Se", "Se", "Se", "Se", "Se", "Se", "Zr", "Zr", "Se", "Se", "Se", "Se", "Se", "Se", "Zr", "Zr", "Se", "Se", "Se", "Se", "Se", "Se", "Zr", "Zr", "Se", "Se", "Se", "Se", "Se", "Se", "Zr", "Zr", "Se", "Se", "Se", "Se", "Se", "Se", "Mg", "Mg", "Mg", "Mg", "Mg", "Mg", "Mg", "Mg", "Mg", "Mg", "Mg", "Mg", "Mg", "Mg", "Mg", "Mg", "Mg", "Mg", "Mg", "Mg", "Mg", "Mg", "Mg", "Mg", "Mg", "Mg", "Mg", "Mg", "Mg", "Mg", "Mg", "Mg", "Mg", "Mg", "Mg", "Mg", "Mg", "Mg", "Mg", "Mg", "Mg", "Mg", "Mg", "Mg", "Mg", "Mg", "Mg", "Mg"], "positions_A": [[-32.631, 3.884, 21.847], [-30.75, 6.607, 18.853], [-32.639, 5.225, 17.26], [-30.75, 5.064, 23.468], [-32.633, 7.954, 17.332], [-30.748, 8.149, 23.462], [-32.63, 6.606, 20.84], [-30.753, 9.334, 19.869], [-28.87, 3.886, 21.844], [-26.994, 6.626, 18.853], [-28.874, 5.25, 17.322], [-26.99, 5.068, 23.464], [-28.868, 7.98, 17.297], [-26.988, 8.154, 23.463], [-28.87, 6.612, 20.84], [-26.988, 9.34, 19.869], [-25.108, 3.888, 21.844], [-23.224, 6.627, 18.853], [-25.109, 5.271, 17.34], [-23.227, 5.069, 23.463], [-25.108, 8.004, 17.248], [-23.228, 8.154, 23.463], [-25.108, 6.617, 20.836], [-23.228, 9.34, 19.869], [-21.346, 3.887, 21.844], [-19.466, 6.609, 18.852], [-21.344, 5.253, 17.326], [-19.466, 5.065, 23.466], [-21.35, 7.983, 17.289], [-19.468, 8.15, 23.461], [-21.346, 6.613, 20.839], [-19.464, 9.335, 19.868], [-17.586, 3.884, 21.846], [-15.706, 6.597, 18.857], [-17.575, 5.227, 17.264], [-15.706, 5.062, 23.469], [-17.582, 7.956, 17.33], [-15.706, 8.147, 23.461], [-17.587, 6.606, 20.84], [-15.705, 9.331, 19.87], [-1.564, 2.708, 14.768], [-0.004, -0.029, 14.812], [-4.696, 2.709, 14.883], [-3.136, -0.009, 14.74], [-7.84, 2.71, 14.866], [-6.268, -0.0, 14.713], [-10.972, 2.707, 14.761], [-9.4, -0.01, 14.747], [-14.106, 2.698, 14.709], [-12.532, -0.031, 14.826], [-17.236, 2.699, 14.712], [-15.673, -0.045, 14.95], [-1.567, 0.908, 12.242], [-18.805, 3.632, 12.242], [-4.701, 0.908, 12.242], [-3.134, 3.632, 12.242], [-7.836, 0.908, 12.242], [-6.268, 3.632, 12.242], [-10.97, 0.908, 12.242], [-9.403, 3.632, 12.242], [-14.104, 0.908, 12.242], [-12.537, 3.632, 12.242], [-17.238, 0.908, 12.242], [-15.671, 3.632, 12.242], [-1.567, 2.724, 9.643], [0.0, 0.0, 9.643], [-4.701, 2.724, 9.643], [-3.134, 0.0, 9.643], [-7.836, 2.724, 9.643], [-6.268, 0.0, 9.643], [-10.97, 2.724, 9.643], [-9.403, 0.0, 9.643], [-14.104, 2.724, 9.643], [-12.537, 0.0, 9.643], [-17.238, 2.724, 9.643], [-15.671, 0.0, 9.643], [-1.567, 0.908, 7.024], [-18.805, 3.632, 7.024], [-4.701, 0.908, 7.024], [-3.134, 3.632, 7.024], [-7.836, 0.908, 7.024], [-6.268, 3.632, 7.024], [-10.97, 0.908, 7.024], [-9.403, 3.632, 7.024], [-14.104, 0.908, 7.024], [-12.537, 3.632, 7.024], [-17.238, 0.908, 7.024], [-15.671, 3.632, 7.024]]}}, {"contact_thickness": "5 planes", "contact_strains": [-0.0088, -0.0124], "area_A2": 102.46, "weight": 0.5, "values": {"electron_barrier_eV": 0.152, "hole_barrier_eV": 1.072, "work_function_of_slab_underside_eV": 3.871, "vacuum_level_change_on_adding_sheet_eV": 1.031, "rigid_work_of_separation_J_per_m2": 1.266, "spacing_between_outer_planes_A": 2.517}, "largest_force_eV_per_A": 0.034, "structure_from_learned_potential": {"cell_A": [[0.0, 5.448, 0.0], [-18.805, 0.0, 0.0], [0.0, 0.0, 33.113]], "symbols": ["Zr", "Zr", "Se", "Se", "Se", "Se", "Se", "Se", "Zr", "Zr", "Se", "Se", "Se", "Se", "Se", "Se", "Zr", "Zr", "Se", "Se", "Se", "Se", "Se", "Se", "Zr", "Zr", "Se", "Se", "Se", "Se", "Se", "Se", "Zr", "Zr", "Se", "Se", "Se", "Se", "Se", "Se", "Mg", "Mg", "Mg", "Mg", "Mg", "Mg", "Mg", "Mg", "Mg", "Mg", "Mg", "Mg", "Mg", "Mg", "Mg", "Mg", "Mg", "Mg", "Mg", "Mg", "Mg", "Mg", "Mg", "Mg", "Mg", "Mg", "Mg", "Mg", "Mg", "Mg", "Mg", "Mg", "Mg", "Mg", "Mg", "Mg", "Mg", "Mg", "Mg", "Mg", "Mg", "Mg", "Mg", "Mg", "Mg", "Mg", "Mg", "Mg", "Mg", "Mg", "Mg", "Mg", "Mg", "Mg", "Mg", "Mg", "Mg", "Mg", "Mg", "Mg"], "positions_A": [[-17.261, 1.166, 24.477], [-15.377, 3.91, 21.469], [-17.261, 2.554, 19.936], [-15.38, 2.345, 26.096], [-17.262, 5.294, 19.827], [-15.38, 5.43, 26.085], [-17.261, 3.9, 23.428], [-15.382, 6.623, 22.49], [-13.5, 1.165, 24.476], [-11.62, 3.888, 21.463], [-13.494, 2.529, 19.914], [-11.619, 2.331, 26.106], [-13.511, 5.268, 19.874], [-11.623, 5.414, 26.079], [-13.496, 3.894, 23.43], [-11.617, 6.615, 22.487], [-9.739, 1.155, 24.478], [-7.857, 3.87, 21.473], [-9.722, 2.488, 19.841], [-7.858, 2.317, 26.113], [-9.735, 5.228, 19.927], [-7.861, 5.402, 26.075], [-9.74, 3.878, 23.43], [-7.857, 6.606, 22.494], [-5.978, 1.151, 24.481], [-4.094, 3.882, 21.468], [-5.993, 2.482, 19.841], [-4.097, 2.322, 26.111], [-5.978, 5.222, 19.931], [-4.096, 5.406, 26.08], [-5.975, 3.874, 23.432], [-4.098, 6.61, 22.491], [-2.216, 1.157, 24.479], [-0.342, 3.907, 21.47], [-2.223, 2.523, 19.912], [-0.337, 2.339, 26.1], [-2.21, 5.262, 19.882], [-0.334, 5.424, 26.086], [-2.217, 3.887, 23.433], [-0.336, 6.619, 22.491], [-1.55, 2.701, 17.344], [-0.01, -0.026, 17.471], [-4.682, 2.672, 17.423], [-3.146, -0.04, 17.356], [-7.834, 2.655, 17.566], [-6.276, -0.054, 17.314], [-10.985, 2.679, 17.413], [-9.388, -0.051, 17.313], [-14.117, 2.706, 17.34], [-12.52, -0.036, 17.358], [-17.234, 2.712, 17.316], [-15.658, -0.024, 17.484], [-1.567, 0.908, 14.843], [-18.805, 3.632, 14.843], [-4.701, 0.908, 14.843], [-3.134, 3.632, 14.843], [-7.836, 0.908, 14.843], [-6.268, 3.632, 14.843], [-10.97, 0.908, 14.843], [-9.403, 3.632, 14.843], [-14.104, 0.908, 14.843], [-12.537, 3.632, 14.843], [-17.238, 0.908, 14.843], [-15.671, 3.632, 14.843], [-1.567, 2.724, 12.243], [0.0, 0.0, 12.243], [-4.701, 2.724, 12.243], [-3.134, 0.0, 12.243], [-7.836, 2.724, 12.243], [-6.268, 0.0, 12.243], [-10.97, 2.724, 12.243], [-9.403, 0.0, 12.243], [-14.104, 2.724, 12.243], [-12.537, 0.0, 12.243], [-17.238, 2.724, 12.243], [-15.671, 0.0, 12.243], [-1.567, 0.908, 9.632], [-18.805, 3.632, 9.632], [-4.701, 0.908, 9.632], [-3.134, 3.632, 9.632], [-7.836, 0.908, 9.632], [-6.268, 3.632, 9.632], [-10.97, 0.908, 9.632], [-9.403, 3.632, 9.632], [-14.104, 0.908, 9.632], [-12.537, 3.632, 9.632], [-17.238, 0.908, 9.632], [-15.671, 3.632, 9.632], [-1.567, 2.724, 7.0], [0.0, 0.0, 7.0], [-4.701, 2.724, 7.0], [-3.134, 0.0, 7.0], [-7.836, 2.724, 7.0], [-6.268, 0.0, 7.0], [-10.97, 2.724, 7.0], [-9.403, 0.0, 7.0], [-14.104, 2.724, 7.0], [-12.537, 0.0, 7.0], [-17.238, 2.724, 7.0], [-15.671, 0.0, 7.0]]}, "structure_after_dft": {"cell_A": [[0.0, 5.448, 0.0], [-18.805, 0.0, 0.0], [0.0, 0.0, 33.113]], "symbols": ["Zr", "Zr", "Se", "Se", "Se", "Se", "Se", "Se", "Zr", "Zr", "Se", "Se", "Se", "Se", "Se", "Se", "Zr", "Zr", "Se", "Se", "Se", "Se", "Se", "Se", "Zr", "Zr", "Se", "Se", "Se", "Se", "Se", "Se", "Zr", "Zr", "Se", "Se", "Se", "Se", "Se", "Se", "Mg", "Mg", "Mg", "Mg", "Mg", "Mg", "Mg", "Mg", "Mg", "Mg", "Mg", "Mg", "Mg", "Mg", "Mg", "Mg", "Mg", "Mg", "Mg", "Mg", "Mg", "Mg", "Mg", "Mg", "Mg", "Mg", "Mg", "Mg", "Mg", "Mg", "Mg", "Mg", "Mg", "Mg", "Mg", "Mg", "Mg", "Mg", "Mg", "Mg", "Mg", "Mg", "Mg", "Mg", "Mg", "Mg", "Mg", "Mg", "Mg", "Mg", "Mg", "Mg", "Mg", "Mg", "Mg", "Mg", "Mg", "Mg", "Mg", "Mg"], "positions_A": [[-17.261, 1.165, 24.469], [-15.378, 3.9, 21.475], [-17.262, 2.542, 19.96], [-15.379, 2.347, 26.086], [-17.262, 5.277, 19.881], [-15.38, 5.428, 26.083], [-17.261, 3.892, 23.459], [-15.382, 6.615, 22.493], [-13.5, 1.164, 24.467], [-11.62, 3.884, 21.472], [-13.5, 2.527, 19.948], [-11.618, 2.344, 26.087], [-13.503, 5.258, 19.915], [-11.621, 5.424, 26.079], [-13.499, 3.889, 23.46], [-11.618, 6.611, 22.49], [-9.739, 1.162, 24.468], [-7.859, 3.875, 21.476], [-9.731, 2.506, 19.889], [-7.859, 2.343, 26.089], [-9.736, 5.236, 19.948], [-7.859, 5.422, 26.079], [-9.739, 3.883, 23.459], [-7.859, 6.608, 22.491], [-5.979, 1.162, 24.468], [-4.097, 3.883, 21.473], [-5.985, 2.504, 19.886], [-4.1, 2.345, 26.088], [-5.982, 5.235, 19.949], [-4.096, 5.424, 26.079], [-5.978, 3.883, 23.459], [-4.1, 6.611, 22.49], [-2.218, 1.165, 24.468], [-0.341, 3.899, 21.475], [-2.22, 2.525, 19.946], [-0.339, 2.348, 26.086], [-2.216, 5.256, 19.92], [-0.336, 5.428, 26.082], [-2.219, 3.889, 23.46], [-0.336, 6.615, 22.493], [-1.566, 2.708, 17.364], [-0.003, -0.025, 17.488], [-4.699, 2.691, 17.437], [-3.134, -0.025, 17.379], [-7.837, 2.679, 17.575], [-6.27, -0.032, 17.323], [-10.973, 2.692, 17.429], [-9.402, -0.032, 17.325], [-14.105, 2.709, 17.359], [-12.537, -0.025, 17.383], [-17.238, 2.717, 17.328], [-15.668, -0.026, 17.5], [-1.567, 0.908, 14.832], [-18.805, 3.632, 14.832], [-4.701, 0.908, 14.832], [-3.134, 3.632, 14.832], [-7.836, 0.908, 14.832], [-6.268, 3.632, 14.832], [-10.97, 0.908, 14.832], [-9.403, 3.632, 14.832], [-14.104, 0.908, 14.832], [-12.537, 3.632, 14.832], [-17.238, 0.908, 14.832], [-15.671, 3.632, 14.832], [-1.567, 2.724, 12.234], [0.0, 0.0, 12.234], [-4.701, 2.724, 12.234], [-3.134, 0.0, 12.234], [-7.836, 2.724, 12.234], [-6.268, 0.0, 12.234], [-10.97, 2.724, 12.234], [-9.403, 0.0, 12.234], [-14.104, 2.724, 12.234], [-12.537, 0.0, 12.234], [-17.238, 2.724, 12.234], [-15.671, 0.0, 12.234], [-1.567, 0.908, 9.623], [-18.805, 3.632, 9.623], [-4.701, 0.908, 9.623], [-3.134, 3.632, 9.623], [-7.836, 0.908, 9.623], [-6.268, 3.632, 9.623], [-10.97, 0.908, 9.623], [-9.403, 3.632, 9.623], [-14.104, 0.908, 9.623], [-12.537, 3.632, 9.623], [-17.238, 0.908, 9.623], [-15.671, 3.632, 9.623], [-1.567, 2.724, 6.983], [0.0, 0.0, 6.983], [-4.701, 2.724, 6.983], [-3.134, 0.0, 6.983], [-7.836, 2.724, 6.983], [-6.268, 0.0, 6.983], [-10.97, 2.724, 6.983], [-9.403, 0.0, 6.983], [-14.104, 2.724, 6.983], [-12.537, 0.0, 6.983], [-17.238, 2.724, 6.983], [-15.671, 0.0, 6.983]]}}], "notes_on_the_results": {"notes": ["in the slab's own method the sheet's conduction edge lies at −0.11 eV from the Fermi level, so with 0.1 eV of smearing electrons enter that band and hold the Fermi level there; the electron barrier uses HSE06's edge with its spin–orbit shift, which lies at +0.26 eV from that one", "a bond in the sheet has changed by over 10%, so the barriers only say where the free sheet's edges would lie"]}, "run_times": ["starting structure from the learned potential PET-MAD, 2 runs (88 to 100 atoms): 41 to 59 s each on 16 vCPUs (AMD EPYC, Intel Xeon).", "r²SCAN+rVV10 relaxation in our DFT code (88 atoms): 595 s on 16 vCPUs (AMD EPYC).", "r²SCAN+rVV10 single point in our DFT code, 2 runs (88 to 100 atoms): 99 to 154 s each on 60 vCPUs (AMD EPYC).", "r²SCAN+rVV10 single points on the whole and its two parts in our DFT code (88 atoms): 533 s on 16 vCPUs (AMD EPYC).", "r²SCAN+rVV10 relaxation in our DFT code (100 atoms): 195 s on 60 vCPUs (AMD EPYC).", "r²SCAN+rVV10 single points on the whole and its two parts in our DFT code (100 atoms): 174 s on 60 vCPUs (AMD EPYC)."]}